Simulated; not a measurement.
{"formula": "Zr2Ru", "space_group": "P4/mmm", "property": "Mössbauer parameters", "of": {"nucleus": "99Ru"}, "method": {"name": "r²SCAN", "program": "dft", "known_error": "In our tests its isomer shifts missed 11 measured ones by 0.06 mm/s on average, of a range of 1.9."}, "notes": ["The parameters are for atoms at rest. Velocities are for the γ ray of 89.4 keV. The coupling is eQVzz, for the excited level's tabulated quadrupole moment Q of +231 mb (Stone, IAEA, INDC(NDS)-0833, 2021).", "The isomer shift is against Ru metal, from the density at the nucleus by a straight line that is fitted to the measured shifts of 11 sites. Four of those are complex ions, which we calculated in salts of our own choice. We haven't compared this nucleus's calculated couplings with measured ones."], "values": {"sites": {"Ru": {"isomer_shift_mm_per_s": -0.04, "quadrupole_coupling_mm_per_s": -0.04, "Vzz_1e21_V_per_m2": -0.56, "asymmetry": 0, "Vzz_axis": "along c"}}}, "structure": {"cell": {"a": 3.272, "c": 10.726}, "sites": [["Zr", "1a", 0, 0, 0], ["Zr", "1d", 0.5, 0.5, 0.5], ["Zr", "2g", 0, 0, 0.3024], ["Ru", "2h", 0.5, 0.5, 0.1512]], "relaxed_in": "r²SCAN", "starting_structure": "a calculated one, made by putting other elements into a structure from the Materials Project or the Crystallography Open Database and relaxing it with the learned potential PET-OMat"}, "ground_state": {"method": "r²SCAN", "program": "dft", "energy_above_hull_meV_per_atom": 22, "magnetic_order": "none"}, "notes_on_the_results": {"notes": ["By Löwdin's projections, Ru's d orbitals hold 7.43 electrons, and dxy + dx²−y² − (dxz + dyz)/2 − dz² is −0.01, with z along the axis of Vzz. These counts move charge from anions to cations, so they compare only between sites with like neighbours, and to about 0.03 electron. A positive imbalance makes Vzz more positive, but uneven p orbitals, which aren't counted, often outweigh it."]}, "run_times": {"this_property": ["r²SCAN single point with electric field gradients (6 atoms, 3,380 k-points): 7 s on 16 vCPUs (AMD EPYC).", "r²SCAN single point with electric field gradients (6 atoms, 1,568 k-points): 15 s on 4 vCPUs (AMD EPYC).", "r²SCAN single point (6 atoms, 726 k-points): 13 s on 4 vCPUs (AMD EPYC).", "Together these used 3.7 vCPU-minutes."]}}